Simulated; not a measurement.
{"material": "amorphous B₀.₆Al₀.₄O₀.₉₁N₀.₃₉ on 4H-SiC", "family": "amorphous insulators on GaN and silicon carbide", "design": {"channel": "4H-SiC", "host": "B", "guest": "Al", "share": 0.4, "nitrogen": 0.3}, "what": "one periodic stack of amorphous B₀.₆Al₀.₄O₀.₉₁N₀.₃₉ and 4H-SiC(0001), with two interfaces", "formula": "Al22B33C120H24N25O57Si120", "method": "Quenched from the melt with the learned potential PET-MAD, and partly relaxed in r²SCAN with the channel's inner planes held. The barriers use this stack's line-up, HSE06 edges for the channel, and dielectric-dependent PBE0 edges for the vibrating glass. The channel is two mirrored halves, whose backs are capped with hydrogen and face each other across a gap.", "check_against_measurements": {"summary": "Barriers for holes were compared with 18 photoemission values from three groups, mostly of simple oxides on GaN. A change of insulator within one group's values was 0.63 eV off, against 1.03 eV for predicting no change, but among the metal oxides alone it was hardly better than predicting no change. Barriers for electrons failed the same check (1.6 eV off, no better than no change), and oxynitrides, the interface's own dipole and the other properties are unchecked.", "properties": {"barrier for holes": {"bar": "missed, with an error in a change of 0.63 eV, where 0.5 was allowed and predicting no change gives 1.03", "least_change_taken_as_resolved": "0.65 eV"}}, "failed": {"barrier for electrons": "an error in a change of 1.63 eV, against a bar of 0.50 and 1.60 for predicting no change"}}, "known_limit": "Against 12 measured cases on GaN and SiC, ten of this method's conduction edges were within about 0.8 eV, as often high as low. MgO's was about 3 eV too low, and that of an oxide of Al and Ti 1.5 eV too high. So a change in the barrier for electrons between insulators was no better than predicting none.", "caveats": ["By our own rule, a cell is partly crystallised if its cations' strongest Bragg peak is over half a perfect crystal's. Glassy ones have 0.15 to 0.4 of it, and some lie between.", "The hybrid's gaps of these glasses can miss those of real films by about 2 eV either way. Silica's is 9.9 eV against a measured 8.9 (Afanas'ev and Stesmans, 2000), and MgO's barriers on GaN are 2.3 eV for holes and 0.1 for electrons, against a measured 1.2 and 2.8 (Supardan and colleagues, 2019)."], "quench_ps": 13.8, "partly_crystallised": false, "strongest_bragg_peak_of_the_cations": 0.146, "barriers_ev": {"electrons": 1.903, "holes": 1.509}, "r2scan_gap_at_one_k_point_ev": 2.879, "largest_force_left_ev_angstrom": 0.05, "structure_from_learned_potential": {"lattice_angstrom": [[9.228, 5.328, 0.0], [-9.228, 5.328, 0.0], [0.0, 0.0, 45.441]], "sites_fractional": [["Si", 0.0031, 0.5032, 0.6027], ["Si", 0.1597, 0.8295, 0.6045], ["Si", 0.0084, 0.0082, 0.6028], ["Si", 0.168, 0.3362, 0.6008], ["Si", 0.3394, 0.6686, 0.6039], ["Si", 0.3285, 0.1673, 0.6029], ["Si", 0.5089, 0.5093, 0.6051], ["Si", 0.6693, 0.8493, 0.604], ["Si", 0.5054, 0.0062, 0.6016], ["Si", 0.6604, 0.33, 0.602], ["Si", 0.8336, 0.6753, 0.6014], ["Si", 0.8431, 0.183, 0.6034], ["C", 0.1703, 0.6685, 0.5904], ["C", 0.3318, 0.9998, 0.5907], ["C", 0.1686, 0.1709, 0.5875], ["C", 0.3386, 0.503, 0.5901], ["C", 0.5007, 0.8372, 0.5891], ["C", 0.4978, 0.3363, 0.5899], ["C", 0.6691, 0.6784, 0.5897], ["C", 0.84, 0.0107, 0.5909], ["C", 0.6724, 0.1722, 0.5879], ["C", 0.8325, 0.5025, 0.5907], ["C", 0.0015, 0.8383, 0.5885], ["C", 0.005, 0.342, 0.5875], ["Si", 0.1675, 0.6668, 0.5481], ["Si", 0.3325, 0.9995, 0.5483], ["Si", 0.167, 0.1671, 0.5469], ["Si", 0.3347, 0.5006, 0.5481], ["Si", 0.4998, 0.8335, 0.5476], ["Si", 0.499, 0.3338, 0.548], ["Si", 0.6668, 0.6692, 0.5479], ["Si", 0.8344, 0.0018, 0.5483], ["Si", 0.6681, 0.1676, 0.5471], ["Si", 0.8331, 0.4999, 0.5479], ["Si", 0.0005, 0.8346, 0.5474], ["Si", 0.0005, 0.3348, 0.5468], ["C", 0.1667, 0.5, 0.5339], ["C", 0.3333, 0.8333, 0.5339], ["C", 0.1667, 1.0, 0.5339], ["C", 0.3333, 0.3333, 0.5339], ["C", 0.5, 0.6667, 0.5339], ["C", 0.5, 0.1667, 0.5339], ["C", 0.6667, 0.5, 0.5339], ["C", 0.8333, 0.8333, 0.5339], ["C", 0.6667, 1.0, 0.5339], ["C", 0.8333, 0.3333, 0.5339], ["C", 0.0, 0.6667, 0.5339], ["C", 0.0, 0.1667, 0.5339], ["Si", 0.1667, 0.5, 0.4923], ["Si", 0.3333, 0.8333, 0.4923], ["Si", 0.1667, 1.0, 0.4923], ["Si", 0.3333, 0.3333, 0.4923], ["Si", 0.5, 0.6667, 0.4923], ["Si", 0.5, 0.1667, 0.4923], ["Si", 0.6667, 0.5, 0.4923], ["Si", 0.8333, 0.8333, 0.4923], ["Si", 0.6667, 1.0, 0.4923], ["Si", 0.8333, 0.3333, 0.4923], ["Si", 0.0, 0.6667, 0.4923], ["Si", 0.0, 0.1667, 0.4923], ["C", 0.1667, 0.6667, 0.4784], ["C", 0.3333, 0.0, 0.4784], ["C", 0.1667, 0.1667, 0.4784], ["C", 0.3333, 0.5, 0.4784], ["C", 0.5, 0.8333, 0.4784], ["C", 0.5, 0.3333, 0.4784], ["C", 0.6667, 0.6667, 0.4784], ["C", 0.8333, 0.0, 0.4784], ["C", 0.6667, 0.1667, 0.4784], ["C", 0.8333, 0.5, 0.4784], ["C", 0.0, 0.8333, 0.4784], ["C", 0.0, 0.3333, 0.4784], ["Si", 0.1667, 0.6667, 0.4368], ["Si", 0.3333, 0.0, 0.4368], ["Si", 0.1667, 0.1667, 0.4368], ["Si", 0.3333, 0.5, 0.4368], ["Si", 0.5, 0.8333, 0.4368], ["Si", 0.5, 0.3333, 0.4368], ["Si", 0.6667, 0.6667, 0.4368], ["Si", 0.8333, 0.0, 0.4368], ["Si", 0.6667, 0.1667, 0.4368], ["Si", 0.8333, 0.5, 0.4368], ["Si", 0.0, 0.8333, 0.4368], ["Si", 0.0, 0.3333, 0.4368], ["C", 1.0, 0.5, 0.4231], ["C", 0.1667, 0.8333, 0.4231], ["C", 0.0, 0.0, 0.4231], ["C", 0.1667, 0.3333, 0.4231], ["C", 0.3333, 0.6667, 0.4231], ["C", 0.3333, 0.1667, 0.4231], ["C", 0.5, 0.5, 0.4231], ["C", 0.6667, 0.8333, 0.4231], ["C", 0.5, 1.0, 0.4231], ["C", 0.6667, 0.3333, 0.4231], ["C", 0.8333, 0.6667, 0.4231], ["C", 0.8333, 0.1667, 0.4231], ["Si", 1.0, 0.5, 0.3814], ["Si", 0.1667, 0.8333, 0.3814], ["Si", 0.0, 0.0, 0.3814], ["Si", 0.1667, 0.3333, 0.3814], ["Si", 0.3333, 0.6667, 0.3814], ["Si", 0.3333, 0.1667, 0.3814], ["Si", 0.5, 0.5, 0.3814], ["Si", 0.6667, 0.8333, 0.3814], ["Si", 0.5, 1.0, 0.3814], ["Si", 0.6667, 0.3333, 0.3814], ["Si", 0.8333, 0.6667, 0.3814], ["Si", 0.8333, 0.1667, 0.3814], ["C", 0.1667, 0.6667, 0.3676], ["C", 0.3333, 0.0, 0.3676], ["C", 0.1667, 0.1667, 0.3676], ["C", 0.3333, 0.5, 0.3676], ["C", 0.5, 0.8333, 0.3676], ["C", 0.5, 0.3333, 0.3676], ["C", 0.6667, 0.6667, 0.3676], ["C", 0.8333, 0.0, 0.3676], ["C", 0.6667, 0.1667, 0.3676], ["C", 0.8333, 0.5, 0.3676], ["C", 0.0, 0.8333, 0.3676], ["C", 0.0, 0.3333, 0.3676], ["H", 0.1667, 0.6667, 0.344], ["H", 0.3333, 0.0, 0.344], ["H", 0.1667, 0.1667, 0.344], ["H", 0.3333, 0.5, 0.344], ["H", 0.5, 0.8333, 0.344], ["H", 0.5, 0.3333, 0.344], ["H", 0.6667, 0.6667, 0.344], ["H", 0.8333, 0.0, 0.344], ["H", 0.6667, 0.1667, 0.344], ["H", 0.8333, 0.5, 0.344], ["H", 0.0, 0.8333, 0.344], ["H", 0.0, 0.3333, 0.344], ["Si", 0.9995, 0.5032, 0.0009], ["Si", 0.1689, 0.8286, 0.0011], ["Si", 0.0022, 0.9942, 0.9968], ["Si", 0.1641, 0.3367, 0.9988], ["Si", 0.3341, 0.6703, 0.0023], ["Si", 0.3339, 0.1732, 0.9967], ["Si", 0.4992, 0.5037, 0.9999], ["Si", 0.6666, 0.8347, 1.0], ["Si", 0.5014, 0.0055, 0.0006], ["Si", 0.6658, 0.3323, 0.0024], ["Si", 0.8255, 0.6627, 0.0014], ["Si", 0.8378, 0.1687, 0.9996], ["C", 0.1663, 0.665, 0.0157], ["C", 0.3314, 0.0037, 0.0125], ["C", 0.1653, 0.1679, 0.0114], ["C", 0.3327, 0.5006, 0.0134], ["C", 0.5013, 0.8375, 0.0142], ["C", 0.4983, 0.3359, 0.0134], ["C", 0.6632, 0.6667, 0.0147], ["C", 0.8373, 0.9995, 0.0125], ["C", 0.6688, 0.1673, 0.0151], ["C", 0.8326, 0.5008, 0.0148], ["C", 0.9989, 0.8288, 0.0129], ["C", 0.0021, 0.3374, 0.0138], ["Si", 0.1663, 0.6662, 0.0564], ["Si", 0.3329, 0.0014, 0.0548], ["Si", 0.166, 0.1665, 0.0542], ["Si", 0.3331, 0.4996, 0.0554], ["Si", 0.5008, 0.8347, 0.0556], ["Si", 0.499, 0.3335, 0.0552], ["Si", 0.6658, 0.6664, 0.0559], ["Si", 0.8346, 1.0, 0.0546], ["Si", 0.6672, 0.1663, 0.0558], ["Si", 0.8336, 0.5003, 0.056], ["Si", 0.9997, 0.8328, 0.0551], ["Si", 0.0006, 0.334, 0.0553], ["C", 0.1667, 0.5, 0.0691], ["C", 0.3333, 0.8333, 0.0691], ["C", 0.1667, 1.0, 0.0691], ["C", 0.3333, 0.3333, 0.0691], ["C", 0.5, 0.6667, 0.0691], ["C", 0.5, 0.1667, 0.0691], ["C", 0.6667, 0.5, 0.0691], ["C", 0.8333, 0.8333, 0.0691], ["C", 0.6667, 1.0, 0.0691], ["C", 0.8333, 0.3333, 0.0691], ["C", 0.0, 0.6667, 0.0691], ["C", 0.0, 0.1667, 0.0691], ["Si", 0.1667, 0.5, 0.1108], ["Si", 0.3333, 0.8333, 0.1108], ["Si", 0.1667, 1.0, 0.1108], ["Si", 0.3333, 0.3333, 0.1108], ["Si", 0.5, 0.6667, 0.1108], ["Si", 0.5, 0.1667, 0.1108], ["Si", 0.6667, 0.5, 0.1108], ["Si", 0.8333, 0.8333, 0.1108], ["Si", 0.6667, 1.0, 0.1108], ["Si", 0.8333, 0.3333, 0.1108], ["Si", 0.0, 0.6667, 0.1108], ["Si", 0.0, 0.1667, 0.1108], ["C", 0.1667, 0.6667, 0.1247], ["C", 0.3333, 0.0, 0.1247], ["C", 0.1667, 0.1667, 0.1247], ["C", 0.3333, 0.5, 0.1247], ["C", 0.5, 0.8333, 0.1247], ["C", 0.5, 0.3333, 0.1247], ["C", 0.6667, 0.6667, 0.1247], ["C", 0.8333, 0.0, 0.1247], ["C", 0.6667, 0.1667, 0.1247], ["C", 0.8333, 0.5, 0.1247], ["C", 0.0, 0.8333, 0.1247], ["C", 0.0, 0.3333, 0.1247], ["Si", 0.1667, 0.6667, 0.1662], ["Si", 0.3333, 0.0, 0.1662], ["Si", 0.1667, 0.1667, 0.1662], ["Si", 0.3333, 0.5, 0.1662], ["Si", 0.5, 0.8333, 0.1662], ["Si", 0.5, 0.3333, 0.1662], ["Si", 0.6667, 0.6667, 0.1662], ["Si", 0.8333, 0.0, 0.1662], ["Si", 0.6667, 0.1667, 0.1662], ["Si", 0.8333, 0.5, 0.1662], ["Si", 0.0, 0.8333, 0.1662], ["Si", 0.0, 0.3333, 0.1662], ["C", 1.0, 0.5, 0.18], ["C", 0.1667, 0.8333, 0.18], ["C", 0.0, 0.0, 0.18], ["C", 0.1667, 0.3333, 0.18], ["C", 0.3333, 0.6667, 0.18], ["C", 0.3333, 0.1667, 0.18], ["C", 0.5, 0.5, 0.18], ["C", 0.6667, 0.8333, 0.18], ["C", 0.5, 1.0, 0.18], ["C", 0.6667, 0.3333, 0.18], ["C", 0.8333, 0.6667, 0.18], ["C", 0.8333, 0.1667, 0.18], ["Si", 1.0, 0.5, 0.2216], ["Si", 0.1667, 0.8333, 0.2216], ["Si", 0.0, 0.0, 0.2216], ["Si", 0.1667, 0.3333, 0.2216], ["Si", 0.3333, 0.6667, 0.2216], ["Si", 0.3333, 0.1667, 0.2216], ["Si", 0.5, 0.5, 0.2216], ["Si", 0.6667, 0.8333, 0.2216], ["Si", 0.5, 1.0, 0.2216], ["Si", 0.6667, 0.3333, 0.2216], ["Si", 0.8333, 0.6667, 0.2216], ["Si", 0.8333, 0.1667, 0.2216], ["C", 0.1667, 0.6667, 0.2355], ["C", 0.3333, 0.0, 0.2355], ["C", 0.1667, 0.1667, 0.2355], ["C", 0.3333, 0.5, 0.2355], ["C", 0.5, 0.8333, 0.2355], ["C", 0.5, 0.3333, 0.2355], ["C", 0.6667, 0.6667, 0.2355], ["C", 0.8333, 0.0, 0.2355], ["C", 0.6667, 0.1667, 0.2355], ["C", 0.8333, 0.5, 0.2355], ["C", 0.0, 0.8333, 0.2355], ["C", 0.0, 0.3333, 0.2355], ["H", 0.1667, 0.6667, 0.2591], ["H", 0.3333, 0.0, 0.2591], ["H", 0.1667, 0.1667, 0.2591], ["H", 0.3333, 0.5, 0.2591], ["H", 0.5, 0.8333, 0.2591], ["H", 0.5, 0.3333, 0.2591], ["H", 0.6667, 0.6667, 0.2591], ["H", 0.8333, 0.0, 0.2591], ["H", 0.6667, 0.1667, 0.2591], ["H", 0.8333, 0.5, 0.2591], ["H", 0.0, 0.8333, 0.2591], ["H", 0.0, 0.3333, 0.2591], ["B", 0.5897, 0.5883, 0.8475], ["Al", 0.6409, 0.6374, 0.6711], ["N", 0.9203, 0.0818, 0.731], ["B", 0.9303, 0.7798, 0.7], ["O", 0.4017, 0.9729, 0.8033], ["O", 0.6226, 0.9866, 0.6844], ["Al", 0.0817, 0.1711, 0.7059], ["B", 0.5842, 0.4465, 0.7256], ["O", 0.9577, 0.7777, 0.8153], ["O", 0.6619, 0.8129, 0.9649], ["O", 0.9966, 0.6964, 0.9269], ["O", 0.0311, 0.5972, 0.8145], ["N", 0.1099, 0.7868, 0.641], ["B", 0.2367, 0.1094, 0.8421], ["B", 0.2996, 0.7538, 0.8898], ["O", 0.7895, 0.6356, 0.9649], ["Al", 0.4699, 0.141, 0.7484], ["B", 0.3671, 0.1423, 0.9341], ["N", 0.9919, 0.5183, 0.9615], ["O", 0.1727, 0.4551, 0.8305], ["O", 0.4953, 0.1857, 0.917], ["Al", 0.6667, 0.3218, 0.8983], ["B", 0.1273, 0.4697, 0.8896], ["O", 0.6502, 0.7309, 0.7959], ["N", 0.1757, 0.7991, 0.9632], ["O", 0.2892, 0.0259, 0.7609], ["N", 0.704, 0.1928, 0.8744], ["O", 0.6182, 0.0351, 0.9166], ["O", 0.1884, 0.2898, 0.7358], ["B", 0.5065, 0.6353, 0.8047], ["O", 0.4275, 0.732, 0.73], ["N", 0.3135, 0.7803, 0.9203], ["B", 0.6113, 0.9644, 0.6542], ["N", 0.7069, 0.5093, 0.91], ["Al", 0.5514, 0.6965, 0.7571], ["O", 0.263, 0.0129, 0.9216], ["Al", 0.1194, 0.6596, 0.6678], ["O", 0.5408, 0.5323, 0.6397], ["O", 0.1705, 0.1092, 0.6834], ["N", 0.8451, 0.1851, 0.963], ["B", 0.3794, 0.6701, 0.6701], ["O", 0.613, 0.0811, 0.8265], ["Al", 0.9688, 0.3444, 0.942], ["O", 0.9988, 0.4936, 0.6412], ["B", 0.5715, 0.0702, 0.6982], ["N", 0.4703, 0.5577, 0.8324], ["O", 0.5538, 0.1691, 0.6818], ["B", 0.7207, 0.0964, 0.8945], ["Al", 0.3014, 0.3897, 0.8259], ["O", 0.7988, 0.3306, 0.9243], ["B", 0.2413, 0.5966, 0.8437], ["N", 0.5139, 0.6963, 0.683], ["O", 0.7312, 0.4707, 0.7355], ["N", 0.2926, 0.258, 0.853], ["B", 0.7993, 0.957, 0.7296], ["O", 0.5391, 0.0566, 0.7266], ["B", 0.1711, 0.0949, 0.6543], ["Al", 0.426, 0.9796, 0.9092], ["Al", 0.079, 0.8932, 0.9346], ["Al", 0.4212, 0.8967, 0.8367], ["O", 0.6632, 0.884, 0.6398], ["O", 0.633, 0.298, 0.6377], ["Al", 0.0257, 0.2149, 0.7603], ["N", 0.2675, 0.6682, 0.6879], ["N", 0.3436, 0.2075, 0.959], ["B", 0.0557, 0.6655, 0.9504], ["B", 0.2956, 0.713, 0.718], ["N", 0.3762, 0.8884, 0.8736], ["Al", 0.3587, 0.365, 0.752], ["Al", 0.3273, 0.3616, 0.9442], ["B", 0.0437, 0.7254, 0.8067], ["O", 0.4921, 0.5139, 0.9615], ["N", 0.9535, 0.891, 0.8977], ["Al", 0.7989, 0.6834, 0.8907], ["O", 0.6709, 0.3318, 0.9665], ["B", 0.8904, 0.3567, 0.6555], ["O", 0.9479, 0.6397, 0.7579], ["Al", 0.6571, 0.6722, 0.9448], ["B", 0.5703, 0.1674, 0.6523], ["B", 0.5417, 0.0959, 0.8015], ["B", 0.546, 0.7669, 0.7104], ["Al", 0.7766, 0.673, 0.8116], ["O", 0.4679, 0.2973, 0.7344], ["N", 0.2139, 0.6008, 0.876], ["O", 0.3343, 0.7129, 0.8286], ["N", 0.0413, 0.3438, 0.9028], ["B", 0.9655, 0.724, 0.6527], ["N", 0.843, 0.0631, 0.897], ["O", 0.4094, 0.602, 0.7829], ["O", 0.0066, 0.3473, 0.7765], ["N", 0.9571, 0.6671, 0.6836], ["B", 0.284, 0.7558, 0.9499], ["O", 0.336, 0.3635, 0.9052], ["Al", 0.7969, 0.4924, 0.697], ["O", 0.1696, 0.3544, 0.9616], ["O", 0.728, 0.5347, 0.7858], ["B", 0.072, 0.0101, 0.8817], ["N", 0.5392, 0.0297, 0.6387], ["O", 0.0155, 0.9681, 0.9615], ["O", 0.0634, 0.1125, 0.7856], ["O", 0.0379, 0.0233, 0.6386], ["O", 0.3315, 0.6813, 0.9664], ["O", 0.3012, 0.1501, 0.6387], ["O", 0.5233, 0.5279, 0.741], ["O", 0.8379, 0.6858, 0.6381], ["B", 0.1966, 0.1581, 0.7945], ["O", 0.5808, 0.1918, 0.7806], ["B", 0.7344, 0.2008, 0.8433], ["Al", 0.7972, 0.4878, 0.9435], ["O", 0.8375, 0.3695, 0.681], ["B", 0.8074, 0.5514, 0.7615], ["O", 0.1592, 0.8245, 0.7883], ["N", 0.2478, 0.0792, 0.8117], ["O", 0.8488, 0.2994, 0.8292], ["O", 0.7121, 0.7808, 0.9101], ["O", 0.3027, 0.3138, 0.7902], ["N", 0.6718, 0.8327, 0.7307], ["B", 0.2678, 0.9779, 0.7915], ["Al", 0.0015, 0.4227, 0.809], ["Al", 0.6753, 0.1644, 0.9487], ["O", 0.2175, 0.7514, 0.7336], ["B", 0.9936, 0.1859, 0.8962], ["O", 0.1481, 0.3192, 0.6365], ["N", 0.877, 0.2273, 0.6409], ["O", 0.3472, 0.6636, 0.6398], ["O", 0.6218, 0.483, 0.6942], ["N", 0.1053, 0.1548, 0.8905], ["N", 0.727, 0.6416, 0.8527], ["Al", 0.1062, 0.8065, 0.7485], ["O", 0.5096, 0.0279, 0.9651], ["O", 0.1548, 0.9934, 0.8611], ["B", 0.833, 0.9212, 0.9034], ["B", 0.0236, 0.2628, 0.6533], ["B", 0.2541, 0.2684, 0.8836], ["O", 0.8094, 0.7744, 0.689], ["O", 0.0359, 0.2685, 0.6822], ["O", 0.0175, 0.8592, 0.7221]]}, "structure_after_r2scan": {"lattice_angstrom": [[9.228, 5.328, 0.0], [-9.228, 5.328, 0.0], [0.0, 0.0, 45.441]], "sites_fractional": [["Si", 0.0019, 0.4996, 0.6026], ["Si", 0.158, 0.8257, 0.6047], ["Si", 0.0072, 0.0045, 0.6027], ["Si", 0.1679, 0.3336, 0.6008], ["Si", 0.3383, 0.6658, 0.6036], ["Si", 0.3276, 0.1641, 0.6031], ["Si", 0.507, 0.5052, 0.6049], ["Si", 0.668, 0.8455, 0.604], ["Si", 0.5047, 0.0037, 0.6018], ["Si", 0.6601, 0.3274, 0.6022], ["Si", 0.8323, 0.6724, 0.6017], ["Si", 0.8429, 0.1784, 0.6035], ["C", 0.1693, 0.6657, 0.5903], ["C", 0.331, 0.9972, 0.5908], ["C", 0.1681, 0.1684, 0.5875], ["C", 0.3377, 0.5006, 0.5899], ["C", 0.4997, 0.8347, 0.589], ["C", 0.4972, 0.3333, 0.59], ["C", 0.6678, 0.6751, 0.5898], ["C", 0.839, 0.0067, 0.5908], ["C", 0.6719, 0.1698, 0.588], ["C", 0.8317, 0.5002, 0.5909], ["C", 0.0004, 0.8353, 0.5885], ["C", 0.0042, 0.339, 0.5875], ["Si", 0.1674, 0.6663, 0.5481], ["Si", 0.3322, 0.9988, 0.5484], ["Si", 0.167, 0.1667, 0.547], ["Si", 0.3345, 0.5001, 0.548], ["Si", 0.4997, 0.8331, 0.5477], ["Si", 0.4987, 0.3331, 0.5481], ["Si", 0.6666, 0.6688, 0.548], ["Si", 0.8344, 0.0012, 0.5483], ["Si", 0.6682, 0.1673, 0.5473], ["Si", 0.8329, 0.4994, 0.5481], ["Si", 0.0004, 0.8342, 0.5475], ["Si", 0.0005, 0.3344, 0.5469], ["C", 0.1667, 0.5, 0.5339], ["C", 0.3333, 0.8333, 0.5339], ["C", 0.1667, 1.0, 0.5339], ["C", 0.3333, 0.3333, 0.5339], ["C", 0.5, 0.6667, 0.5339], ["C", 0.5, 0.1667, 0.5339], ["C", 0.6667, 0.5, 0.5339], ["C", 0.8333, 0.8333, 0.5339], ["C", 0.6667, 1.0, 0.5339], ["C", 0.8333, 0.3333, 0.5339], ["C", 0.0, 0.6667, 0.5339], ["C", 0.0, 0.1667, 0.5339], ["Si", 0.1667, 0.5, 0.4923], ["Si", 0.3333, 0.8333, 0.4923], ["Si", 0.1667, 1.0, 0.4923], ["Si", 0.3333, 0.3333, 0.4923], ["Si", 0.5, 0.6667, 0.4923], ["Si", 0.5, 0.1667, 0.4923], ["Si", 0.6667, 0.5, 0.4923], ["Si", 0.8333, 0.8333, 0.4923], ["Si", 0.6667, 1.0, 0.4923], ["Si", 0.8333, 0.3333, 0.4923], ["Si", 0.0, 0.6667, 0.4923], ["Si", 0.0, 0.1667, 0.4923], ["C", 0.1667, 0.6667, 0.4784], ["C", 0.3333, 0.0, 0.4784], ["C", 0.1667, 0.1667, 0.4784], ["C", 0.3333, 0.5, 0.4784], ["C", 0.5, 0.8333, 0.4784], ["C", 0.5, 0.3333, 0.4784], ["C", 0.6667, 0.6667, 0.4784], ["C", 0.8333, 0.0, 0.4784], ["C", 0.6667, 0.1667, 0.4784], ["C", 0.8333, 0.5, 0.4784], ["C", 0.0, 0.8333, 0.4784], ["C", 0.0, 0.3333, 0.4784], ["Si", 0.1667, 0.6667, 0.4368], ["Si", 0.3333, 0.0, 0.4368], ["Si", 0.1667, 0.1667, 0.4368], ["Si", 0.3333, 0.5, 0.4368], ["Si", 0.5, 0.8333, 0.4368], ["Si", 0.5, 0.3333, 0.4368], ["Si", 0.6667, 0.6667, 0.4368], ["Si", 0.8333, 0.0, 0.4368], ["Si", 0.6667, 0.1667, 0.4368], ["Si", 0.8333, 0.5, 0.4368], ["Si", 0.0, 0.8333, 0.4368], ["Si", 0.0, 0.3333, 0.4368], ["C", 1.0, 0.5, 0.4231], ["C", 0.1667, 0.8333, 0.4231], ["C", 0.0, 0.0, 0.4231], ["C", 0.1667, 0.3333, 0.4231], ["C", 0.3333, 0.6667, 0.4231], ["C", 0.3333, 0.1667, 0.4231], ["C", 0.5, 0.5, 0.4231], ["C", 0.6667, 0.8333, 0.4231], ["C", 0.5, 1.0, 0.4231], ["C", 0.6667, 0.3333, 0.4231], ["C", 0.8333, 0.6667, 0.4231], ["C", 0.8333, 0.1667, 0.4231], ["Si", 1.0, 0.5, 0.3814], ["Si", 0.1667, 0.8333, 0.3814], ["Si", 0.0, 0.0, 0.3814], ["Si", 0.1667, 0.3333, 0.3814], ["Si", 0.3333, 0.6667, 0.3814], ["Si", 0.3333, 0.1667, 0.3814], ["Si", 0.5, 0.5, 0.3814], ["Si", 0.6667, 0.8333, 0.3814], ["Si", 0.5, 1.0, 0.3814], ["Si", 0.6667, 0.3333, 0.3814], ["Si", 0.8333, 0.6667, 0.3814], ["Si", 0.8333, 0.1667, 0.3814], ["C", 0.1667, 0.6667, 0.3676], ["C", 0.3333, 0.0, 0.3676], ["C", 0.1667, 0.1667, 0.3676], ["C", 0.3333, 0.5, 0.3676], ["C", 0.5, 0.8333, 0.3676], ["C", 0.5, 0.3333, 0.3676], ["C", 0.6667, 0.6667, 0.3676], ["C", 0.8333, 0.0, 0.3676], ["C", 0.6667, 0.1667, 0.3676], ["C", 0.8333, 0.5, 0.3676], ["C", 0.0, 0.8333, 0.3676], ["C", 0.0, 0.3333, 0.3676], ["H", 0.1667, 0.6667, 0.344], ["H", 0.3333, 0.0, 0.344], ["H", 0.1667, 0.1667, 0.344], ["H", 0.3333, 0.5, 0.344], ["H", 0.5, 0.8333, 0.344], ["H", 0.5, 0.3333, 0.344], ["H", 0.6667, 0.6667, 0.344], ["H", 0.8333, 0.0, 0.344], ["H", 0.6667, 0.1667, 0.344], ["H", 0.8333, 0.5, 0.344], ["H", 0.0, 0.8333, 0.344], ["H", 0.0, 0.3333, 0.344], ["Si", 0.9974, 0.4976, 0.001], ["Si", 0.1658, 0.824, 0.0011], ["Si", 0.0003, 0.9902, 0.9968], ["Si", 0.1628, 0.3325, 0.9989], ["Si", 0.3328, 0.6674, 0.0025], ["Si", 0.332, 0.168, 0.9966], ["Si", 0.4961, 0.4994, 0.0001], ["Si", 0.6649, 0.8326, 0.0006], ["Si", 0.4987, 0.0014, 0.0009], ["Si", 0.6641, 0.3293, 0.0018], ["Si", 0.8225, 0.6585, 0.0009], ["Si", 0.8349, 0.1638, 0.9996], ["C", 0.1643, 0.661, 0.0157], ["C", 0.3287, 0.9991, 0.0126], ["C", 0.1639, 0.1642, 0.0114], ["C", 0.3307, 0.4977, 0.0135], ["C", 0.4997, 0.8347, 0.0145], ["C", 0.4969, 0.3325, 0.0131], ["C", 0.6612, 0.6635, 0.0146], ["C", 0.836, 0.9965, 0.0128], ["C", 0.6666, 0.1645, 0.015], ["C", 0.8307, 0.4975, 0.0144], ["C", 0.9962, 0.8246, 0.0128], ["C", 0.9999, 0.3327, 0.0138], ["Si", 0.1659, 0.6654, 0.0563], ["Si", 0.3322, 0.0005, 0.0548], ["Si", 0.1657, 0.1658, 0.0542], ["Si", 0.3328, 0.4991, 0.0554], ["Si", 0.5005, 0.8343, 0.0557], ["Si", 0.4989, 0.333, 0.0551], ["Si", 0.6654, 0.6657, 0.0558], ["Si", 0.8344, 0.9995, 0.0547], ["Si", 0.6668, 0.166, 0.0557], ["Si", 0.8331, 0.4998, 0.0558], ["Si", 0.999, 0.8318, 0.055], ["Si", 0.0003, 0.3333, 0.0553], ["C", 0.1667, 0.5, 0.0691], ["C", 0.3333, 0.8333, 0.0691], ["C", 0.1667, 1.0, 0.0691], ["C", 0.3333, 0.3333, 0.0691], ["C", 0.5, 0.6667, 0.0691], ["C", 0.5, 0.1667, 0.0691], ["C", 0.6667, 0.5, 0.0691], ["C", 0.8333, 0.8333, 0.0691], ["C", 0.6667, 1.0, 0.0691], ["C", 0.8333, 0.3333, 0.0691], ["C", 0.0, 0.6667, 0.0691], ["C", 0.0, 0.1667, 0.0691], ["Si", 0.1667, 0.5, 0.1108], ["Si", 0.3333, 0.8333, 0.1108], ["Si", 0.1667, 1.0, 0.1108], ["Si", 0.3333, 0.3333, 0.1108], ["Si", 0.5, 0.6667, 0.1108], ["Si", 0.5, 0.1667, 0.1108], ["Si", 0.6667, 0.5, 0.1108], ["Si", 0.8333, 0.8333, 0.1108], ["Si", 0.6667, 1.0, 0.1108], ["Si", 0.8333, 0.3333, 0.1108], ["Si", 0.0, 0.6667, 0.1108], ["Si", 0.0, 0.1667, 0.1108], ["C", 0.1667, 0.6667, 0.1247], ["C", 0.3333, 0.0, 0.1247], ["C", 0.1667, 0.1667, 0.1247], ["C", 0.3333, 0.5, 0.1247], ["C", 0.5, 0.8333, 0.1247], ["C", 0.5, 0.3333, 0.1247], ["C", 0.6667, 0.6667, 0.1247], ["C", 0.8333, 0.0, 0.1247], ["C", 0.6667, 0.1667, 0.1247], ["C", 0.8333, 0.5, 0.1247], ["C", 0.0, 0.8333, 0.1247], ["C", 0.0, 0.3333, 0.1247], ["Si", 0.1667, 0.6667, 0.1662], ["Si", 0.3333, 0.0, 0.1662], ["Si", 0.1667, 0.1667, 0.1662], ["Si", 0.3333, 0.5, 0.1662], ["Si", 0.5, 0.8333, 0.1662], ["Si", 0.5, 0.3333, 0.1662], ["Si", 0.6667, 0.6667, 0.1662], ["Si", 0.8333, 0.0, 0.1662], ["Si", 0.6667, 0.1667, 0.1662], ["Si", 0.8333, 0.5, 0.1662], ["Si", 0.0, 0.8333, 0.1662], ["Si", 0.0, 0.3333, 0.1662], ["C", 1.0, 0.5, 0.18], ["C", 0.1667, 0.8333, 0.18], ["C", 0.0, 0.0, 0.18], ["C", 0.1667, 0.3333, 0.18], ["C", 0.3333, 0.6667, 0.18], ["C", 0.3333, 0.1667, 0.18], ["C", 0.5, 0.5, 0.18], ["C", 0.6667, 0.8333, 0.18], ["C", 0.5, 1.0, 0.18], ["C", 0.6667, 0.3333, 0.18], ["C", 0.8333, 0.6667, 0.18], ["C", 0.8333, 0.1667, 0.18], ["Si", 1.0, 0.5, 0.2216], ["Si", 0.1667, 0.8333, 0.2216], ["Si", 0.0, 0.0, 0.2216], ["Si", 0.1667, 0.3333, 0.2216], ["Si", 0.3333, 0.6667, 0.2216], ["Si", 0.3333, 0.1667, 0.2216], ["Si", 0.5, 0.5, 0.2216], ["Si", 0.6667, 0.8333, 0.2216], ["Si", 0.5, 1.0, 0.2216], ["Si", 0.6667, 0.3333, 0.2216], ["Si", 0.8333, 0.6667, 0.2216], ["Si", 0.8333, 0.1667, 0.2216], ["C", 0.1667, 0.6667, 0.2355], ["C", 0.3333, 0.0, 0.2355], ["C", 0.1667, 0.1667, 0.2355], ["C", 0.3333, 0.5, 0.2355], ["C", 0.5, 0.8333, 0.2355], ["C", 0.5, 0.3333, 0.2355], ["C", 0.6667, 0.6667, 0.2355], ["C", 0.8333, 0.0, 0.2355], ["C", 0.6667, 0.1667, 0.2355], ["C", 0.8333, 0.5, 0.2355], ["C", 0.0, 0.8333, 0.2355], ["C", 0.0, 0.3333, 0.2355], ["H", 0.1667, 0.6667, 0.2591], ["H", 0.3333, 0.0, 0.2591], ["H", 0.1667, 0.1667, 0.2591], ["H", 0.3333, 0.5, 0.2591], ["H", 0.5, 0.8333, 0.2591], ["H", 0.5, 0.3333, 0.2591], ["H", 0.6667, 0.6667, 0.2591], ["H", 0.8333, 0.0, 0.2591], ["H", 0.6667, 0.1667, 0.2591], ["H", 0.8333, 0.5, 0.2591], ["H", 0.0, 0.8333, 0.2591], ["H", 0.0, 0.3333, 0.2591], ["B", 0.5745, 0.5685, 0.8463], ["Al", 0.6291, 0.6177, 0.6718], ["N", 0.9203, 0.067, 0.7299], ["B", 0.9147, 0.7508, 0.7017], ["O", 0.3933, 0.946, 0.8037], ["O", 0.6169, 0.9776, 0.6847], ["Al", 0.0855, 0.1626, 0.7061], ["B", 0.5747, 0.4282, 0.7249], ["O", 0.9422, 0.7438, 0.8147], ["O", 0.6596, 0.8141, 0.9655], ["O", 0.987, 0.6791, 0.9272], ["O", 0.0286, 0.5729, 0.8176], ["N", 0.1061, 0.7794, 0.6412], ["B", 0.2191, 0.0751, 0.843], ["B", 0.2941, 0.735, 0.8897], ["O", 0.7819, 0.6285, 0.9642], ["Al", 0.4585, 0.1247, 0.7496], ["B", 0.362, 0.1302, 0.9338], ["N", 0.989, 0.5071, 0.9616], ["O", 0.166, 0.4281, 0.832], ["O", 0.4886, 0.1716, 0.9162], ["Al", 0.6624, 0.3056, 0.8972], ["B", 0.1209, 0.45, 0.8891], ["O", 0.6253, 0.7076, 0.7944], ["N", 0.1682, 0.7898, 0.9631], ["O", 0.2818, 0.004, 0.7624], ["N", 0.6928, 0.1706, 0.874], ["O", 0.6081, 0.0201, 0.9171], ["O", 0.1876, 0.2769, 0.7368], ["B", 0.4857, 0.5948, 0.8021], ["O", 0.4207, 0.7157, 0.73], ["N", 0.3007, 0.7635, 0.92], ["B", 0.6081, 0.9581, 0.6543], ["N", 0.7024, 0.4913, 0.9072], ["Al", 0.544, 0.6788, 0.7553], ["O", 0.2563, 0.9994, 0.9217], ["Al", 0.1143, 0.6489, 0.6673], ["O", 0.5361, 0.5225, 0.6396], ["O", 0.1653, 0.0895, 0.6838], ["N", 0.8385, 0.1757, 0.963], ["B", 0.3756, 0.6615, 0.6696], ["O", 0.6072, 0.0523, 0.8262], ["Al", 0.9605, 0.3322, 0.9417], ["O", 0.9964, 0.4855, 0.6411], ["B", 0.5656, 0.0606, 0.6986], ["N", 0.4569, 0.5185, 0.8294], ["O", 0.5558, 0.1647, 0.6822], ["B", 0.7087, 0.0761, 0.8947], ["Al", 0.2857, 0.3518, 0.8265], ["O", 0.7935, 0.3178, 0.9236], ["B", 0.2385, 0.5727, 0.8439], ["N", 0.5101, 0.688, 0.6825], ["O", 0.7248, 0.456, 0.7347], ["N", 0.2783, 0.2246, 0.854], ["B", 0.7964, 0.9448, 0.7287], ["O", 0.5268, 0.043, 0.7267], ["B", 0.1687, 0.084, 0.6544], ["Al", 0.4165, 0.9648, 0.9083], ["Al", 0.0729, 0.8785, 0.9356], ["Al", 0.4201, 0.8706, 0.8364], ["O", 0.6618, 0.8802, 0.6397], ["O", 0.6349, 0.2943, 0.638], ["Al", 0.0234, 0.1928, 0.7604], ["N", 0.2616, 0.6546, 0.6875], ["N", 0.3414, 0.1983, 0.9587], ["B", 0.0507, 0.6525, 0.9504], ["B", 0.2851, 0.6882, 0.7181], ["N", 0.3743, 0.8677, 0.8732], ["Al", 0.3568, 0.3662, 0.7548], ["Al", 0.3229, 0.351, 0.9438], ["B", 0.0322, 0.694, 0.8073], ["O", 0.4867, 0.5084, 0.9614], ["N", 0.9363, 0.8693, 0.8986], ["Al", 0.782, 0.6669, 0.8897], ["O", 0.67, 0.3273, 0.9658], ["B", 0.8907, 0.3463, 0.6557], ["O", 0.9354, 0.5926, 0.7622], ["Al", 0.6487, 0.6704, 0.9465], ["B", 0.571, 0.163, 0.6527], ["B", 0.533, 0.0693, 0.8017], ["B", 0.5415, 0.7592, 0.71], ["Al", 0.7611, 0.6568, 0.8104], ["O", 0.4612, 0.285, 0.7368], ["N", 0.2109, 0.5821, 0.8758], ["O", 0.3374, 0.6858, 0.8283], ["N", 0.0328, 0.325, 0.9025], ["B", 0.9614, 0.7164, 0.6528], ["N", 0.8305, 0.0435, 0.8973], ["O", 0.393, 0.5473, 0.7787], ["O", 0.0055, 0.322, 0.7783], ["N", 0.9493, 0.6509, 0.6829], ["B", 0.2793, 0.7486, 0.9498], ["O", 0.3236, 0.3428, 0.9049], ["Al", 0.7875, 0.4725, 0.696], ["O", 0.1687, 0.3472, 0.9618], ["O", 0.7062, 0.5148, 0.785], ["B", 0.0563, 0.9851, 0.8827], ["N", 0.5381, 0.0258, 0.639], ["O", 0.0127, 0.9605, 0.9616], ["O", 0.0537, 0.0808, 0.7847], ["O", 0.0366, 0.0179, 0.6386], ["O", 0.3309, 0.6792, 0.9667], ["O", 0.2993, 0.1433, 0.639], ["O", 0.5219, 0.5176, 0.7379], ["O", 0.8355, 0.6845, 0.6382], ["B", 0.1862, 0.1245, 0.7941], ["O", 0.5724, 0.1688, 0.7816], ["B", 0.7257, 0.1756, 0.8432], ["Al", 0.7945, 0.4818, 0.9416], ["O", 0.8402, 0.3567, 0.6816], ["B", 0.7917, 0.5215, 0.7622], ["O", 0.1487, 0.7937, 0.7888], ["N", 0.2307, 0.0438, 0.8128], ["O", 0.84, 0.274, 0.8291], ["O", 0.6947, 0.762, 0.9107], ["O", 0.2915, 0.2791, 0.7911], ["N", 0.6648, 0.8249, 0.7305], ["B", 0.2562, 0.9484, 0.792], ["Al", 0.9959, 0.3985, 0.8101], ["Al", 0.6685, 0.1548, 0.9485], ["O", 0.1974, 0.7075, 0.7351], ["B", 0.9824, 0.165, 0.8966], ["O", 0.1499, 0.3159, 0.6363], ["N", 0.8788, 0.2186, 0.6411], ["O", 0.3452, 0.6599, 0.6394], ["O", 0.6107, 0.458, 0.6931], ["N", 0.0918, 0.1304, 0.8914], ["N", 0.713, 0.6403, 0.8517], ["Al", 0.0849, 0.7588, 0.7501], ["O", 0.5041, 0.0221, 0.9655], ["O", 0.1362, 0.9618, 0.8626], ["B", 0.8185, 0.9021, 0.9042], ["B", 0.0262, 0.2551, 0.6534], ["B", 0.2407, 0.2415, 0.8841], ["O", 0.7944, 0.7473, 0.6912], ["O", 0.0412, 0.2599, 0.6822], ["O", 0.9929, 0.8151, 0.726]]}, "definitions": "The barrier for holes is the channel's valence edge less the insulator's, and that for electrons is the insulator's conduction edge less the channel's. By our own rule, the glass's valence edge passes over one filled level for every 20 anions, which in oxides usually puts it 0.2 to 0.7 eV under the highest, and with nitrogen can put it further. Its conduction edge passes over up to as many empty levels that are spread over fewer than ten atoms.", "run_times": ["r²SCAN and HSE06 on the channel's crystal (8 atoms): 8 s on 16 vCPUs (Intel Xeon).", "melt, quench and vibrations of the glass with PET-MAD, 6 runs (138 atoms): 3,059 to 3,346 s each on 4 vCPUs (AMD EPYC).", "r²SCAN relaxation of the glass in the DFT code, 6 runs (138 atoms): 122 to 780 s each on 16 vCPUs (AMD EPYC, Intel Xeon).", "levels of the glass in the DFT code, once with HSE06 and twice with dielectric-dependent PBE0, 6 runs (138 atoms): 186 to 564 s each on 16 vCPUs (AMD EPYC, Intel Xeon).", "melt and quench of the insulator on the channel with PET-MAD, 10 runs (305 atoms): 953 to 2,760 s each on 16 vCPUs (AMD EPYC, Intel Xeon).", "r²SCAN relaxation of the stack in the DFT code, 10 runs (401 atoms): 177 to 413 s each on 16 vCPUs (AMD EPYC, Intel Xeon)."]}